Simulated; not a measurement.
{"formula": "V2Mo3Ru", "space_group": "I4_1/amd", "property": "plasma frequency and Fermi velocity", "method": {"name": "r²SCAN", "program": "The DFT code and BoltzTraP2 26.3.1", "known_error": "In our tests on 28 metals, its plasma frequencies missed the measured ones by 13% in the median and were mostly too high, most of all in the magnets Fe and FeSn, at 1.7 and 2.6 times the measured."}, "notes": ["BoltzTraP2 interpolated the bands from 5061 irreducible k-points. The sums over the Fermi surface are at 300 K, without spin–orbit coupling. The plasma frequency is Drude's, unscreened. All electrons are taken to have one mean free path λ, which isn't calculated. Correlations that make electrons heavier are left out."], "structure": {"origin_choice": 2, "cell": {"a": 4.332, "c": 18.495}, "sites": [["V", "8e", 0, 0.25, 0.0414], ["Mo", "4a", 0, 0.75, 0.125], ["Mo", "8e", 0, 0.25, 0.2098], ["Ru", "4b", 0, 0.25, 0.375]], "relaxed_in": "r²SCAN", "starting_structure": "a calculated one from the Alexandria database"}, "values": {"plasma_frequency_eV": 5.08, "rms_fermi_velocity_1e5_m_per_s": 4.78, "resistivity_times_mean_free_path_1e-16_ohm_m2": 10.0, "lowest_plasma_frequency_eV": 5.06, "highest_plasma_frequency_eV": 5.09, "resistivity_times_mean_free_path_along_best_axis_1e-16_ohm_m2": 9.9, "resistivity_times_mean_free_path_along_worst_axis_1e-16_ohm_m2": 10.3}, "ground_state": {"method": "r²SCAN", "program": "dft", "energy_above_hull_meV_per_atom": 81, "magnetic_order": "none"}, "notes_on_the_results": {"notes": ["The plasma frequency is 5.09 eV in the ab plane and 5.06 along c, with a root mean square of 5.08. On their own k-mesh, these sums have 0.62 states per eV and atom at the Fermi level.", "The resistivity times λ is 9.90 × 10⁻¹⁶ Ω m² in the ab plane and 10.3 along c, with a harmonic mean of 10.0."]}, "run_times": {"this_property": ["r²SCAN single point with band energies (12 atoms, 243 k-points, bands at 60 k-points): 20 s on 4 vCPUs (Intel Xeon).", "r²SCAN single point with band energies, 16 runs (12 atoms, 243 k-points): from 12 s (bands at 264 k-points) to 47 s (bands at 844 k-points) on 16 vCPUs (Intel Xeon), summing to 8.1 min.", "BoltzTraP2, band interpolation and Boltzmann transport, 5 runs (12 atoms): from 7 s (11 bands, 60 irreducible k-points) to 30 s (12 bands, 1,826 irreducible k-points) on 4 vCPUs (Intel Xeon), summing to 60 s.", "BoltzTraP2, band interpolation and Boltzmann transport (12 atoms, 12 bands, 5,061 irreducible k-points): 2.8 min on 32 vCPUs (AMD EPYC).", "Together these used 3.7 vCPU-hours."]}}